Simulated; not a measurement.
{"title": "Infrared bands before and after a step. AsH₃(g) → AsH₂* + H*, at an adatom and the nearest rest atom (bare Si and bare Si) on Si(111)-2×2 with adatoms", "sort": "dissociative adsorption", "process": "epitaxy on Si from the vapour, or its doping, pretreatment or contamination", "equation": "AsH₃(g) → AsH₂* + H*", "surface": "Si(111)-2×2 with adatoms: one adatom over a second-layer atom (the T4 site) and one rest atom in each 2×2 unit, as a model of the clean face's larger reconstruction. It is clean. The site is an adatom and the nearest rest atom (Si and Si), which are bare. In the equation, * marks a group on the surface.", "molecules": ["arsine"], "series": [{"series": "dissociative adsorption, as the face changes (reaction: AsH₃(g) → AsH₂* + H*; crystal: Si; cover of the other sites: none)", "what_changes": "the face", "here": "(111)-2×2 with adatoms, at an adatom and the nearest rest atom (bare Si and bare Si)"}, {"series": "dissociative adsorption, as the reaction changes (crystal: Si; face: (111)-2×2 with adatoms; cover of the other sites: none; at an adatom and the nearest rest atom (bare Si and bare Si))", "what_changes": "the reaction", "here": "AsH₃(g) → AsH₂* + H*"}, {"series": "dissociative adsorption, as the crystal changes (reaction: AsH₃(g) → AsH₂* + H*; face: (111)-2×2 with adatoms; cover of the other sites: none; site: an adatom and the nearest rest atom)", "what_changes": "the crystal", "here": "Si, at an adatom and the nearest rest atom (bare Si and bare Si)"}], "method": {"structures": "The slab has 8 atomic layers, and was built at the bulk's r²SCAN+rVV10 lattice constants. Its lowest two layers are held, as is the underside's ending of H. The top's reconstruction and cover were chosen, and weren't tested against others. A learned potential (or in a few steps a rule) proposed the step's product, and r²SCAN+rVV10 in our DFT code relaxed it and the surface before the step. Lower forms may exist. The periodic cell is 13.31 by 13.31 Å at 60°, with about 10 Å of vacuum along z. For this record each method relaxed all but the 36 held atoms again, in that same cell, by our quasi-Newton optimiser on VASP's forces, to 0.015 eV/Å unless a doubt says otherwise.", "dft": "Plane-wave PAW DFT in VASP 6.6.1, with a cutoff of 520 eV, a 2×2 mesh of k-points shifted from Γ by 0.5 and 0.5 of a step, Gaussian smearing of 0.02 eV, a dipole correction, and no spin unless a note says so. A value is r²SCAN+rVV10's unless it names another method.", "vibrations": "Each method's force constants are from central differences of its forces, at ±0.03 Å, or ±0.015 Å for an H on C, N, O, F or another H. Only the atoms whose positions are listed move: the added and the reacting groups, some other groups whose bond to H the step stretches, shortens or turns, and some of the atoms that hold them. The others are held in place, and atoms that a translation of the slab relates share their constants.", "bands": "A band gathers nearby modes with one assignment, and gives their summed intensity and their mean wavenumber, weighted by the intensities of r²SCAN+rVV10's modes. Another method's modes, and those with every moving H replaced by D, are matched by overlap, and left out where that is poor. Modes under 300 cm⁻¹ aren't given, nor the slab's own, nor most that are dark because like groups move out of phase. A band's coupling is the kinetic energy that the held neighbours would have as free masses, as a share of its own. It's stated from 4%, where the band is less sure, and the band is left out from 8%, or from 30% for a ligand's own motion. Some that are given still lie among the slab's own phonons, and would mix with them.", "assignments": "Our code makes the assignments, by each bond's share of the potential energy and the bends' kinetic energies. Shares are rough for bends, and for bonds in a ring or a bridge, so a name with a share under half is unsure too. “On” lists a group's bonded neighbours, and a dash says nothing of a bond's order. Symmetric and antisymmetric compare a bridge's bonds to like atoms, and otherwise the like bonds of the atom that is named first. A force constant is the Cartesian one between the bond's two atoms, along the bond, and not a valence one.", "intensities": "An intensity is the usual double-harmonic one, per mole of cells, for only the named directions of the field. The normal one is from the slope of the whole cell's dipole, so it includes the slab's screening, and is that for a field in the vacuum. That slope is found from the forces in fields of ±0.1 V/Å. The in-plane one sums both directions, from PBEsol's Born charges by perturbation theory, with no dipole correction. These are rough on so few k-points, and what their sum misses zero by is taken off the slab's own heavy atoms. ", "anharmonicity": "“With anharmonicity” is an estimate for stretches of H, which takes each bond as a Morse oscillator whose exponent is from DFT's forces at ±0.06 Å, with one exponent for all of a carbon's H. It's rough for hydrogen-bonded groups."}, "known_errors": ["Against 31 measured bands of groups on semiconductors, r²SCAN+rVV10's wavenumbers (with anharmonicity for stretches of H, and otherwise harmonic) are a median 0.6% off, or 12 cm⁻¹, with 12 too high. 30 are within 6%, and the worst is 7% off. Of 23 differences of 20 cm⁻¹ or more between like bands, 23 have the right sign, and their median error is 30%. That passed our marks, which were a median of 2.5%, nine in ten within 6%, four signs in five, and differences to 50%.", "Intensities weren't checked on surfaces. In 21 measured bands of 8 small gases, r²SCAN+rVV10's are a median 18% off, and lie between 0.7 and 1.6 times the measured ones, which are themselves unsure by 10 to 20%.", "On 10 structures, letting one more shell of atoms move moved the bands above 1200 cm⁻¹ by a median of under 0.1% (at most 0.9%), and moved or split the lower ones by a median 0.7% (at most 7.4%). The former's intensities of over 10 km/mol changed by a median of under 1% (at most 87%).", "On 10 structures, a cutoff of 800 eV with finer grids (or on a metal a finer k-mesh and semicore shells) moved the bands above 1200 cm⁻¹ by a median 0.4% (at most 0.9%), and moved or split the lower ones by a median 0.2% (at most 2.1%). The former's intensities of over 10 km/mol changed by a median 3% (at most 25%).", "Wavenumbers are unscaled, and are for this one structure at rest, with its periodic images moving in phase. Overtones, Fermi resonances, line widths, temperature, other conformers and sites, and coupling to groups that are held are all left out."], "after_the_step": {"moving_atoms": "Si₂AsH₃", "modes_given": "8 of 18", "bands": [{"assignment": "antisymmetric As–H stretch of AsH₂ on Si", "at": "As112", "modes": 1, "harmonic_per_cm": {"r²SCAN+rVV10": 2178, "rev-vdW-DF2": 2087, "PBEsol": 2115}, "with_anharmonicity_per_cm": 2101, "harmonic_with_D_per_cm": 1551, "normal_intensity_km_per_mol": {"r²SCAN+rVV10": 0.0, "rev-vdW-DF2": 0.0, "PBEsol": 0.0}, "in_plane_intensity_km_per_mol": {"PBEsol": 42}, "bond_Å": {"r²SCAN+rVV10": 1.521, "rev-vdW-DF2": 1.536, "PBEsol": 1.532}, "force_constant_eV_per_Å2": 16.8}, {"assignment": "symmetric As–H stretch of AsH₂ on Si", "at": "As112", "modes": 1, "harmonic_per_cm": {"r²SCAN+rVV10": 2162, "rev-vdW-DF2": 2071, "PBEsol": 2099}, "with_anharmonicity_per_cm": 2085, "harmonic_with_D_per_cm": 1539, "normal_intensity_km_per_mol": {"r²SCAN+rVV10": 2.1, "rev-vdW-DF2": 5.2, "PBEsol": 1.1}, "in_plane_intensity_km_per_mol": {"PBEsol": 33}, "bond_Å": {"r²SCAN+rVV10": 1.521, "rev-vdW-DF2": 1.536, "PBEsol": 1.532}, "force_constant_eV_per_Å2": 16.8}, {"assignment": "Si–H stretch of SiH on three Si", "at": "Si3", "modes": 1, "harmonic_per_cm": {"r²SCAN+rVV10": 2151, "rev-vdW-DF2": 2073, "PBEsol": 2091}, "with_anharmonicity_per_cm": 2071, "harmonic_with_D_per_cm": 1547, "normal_intensity_km_per_mol": {"r²SCAN+rVV10": 6.7, "rev-vdW-DF2": 3.6, "PBEsol": 5.0}, "in_plane_intensity_km_per_mol": {"PBEsol": 1.1}, "bond_Å": {"r²SCAN+rVV10": 1.494, "rev-vdW-DF2": 1.507, "PBEsol": 1.508}, "force_constant_eV_per_Å2": 15.9}, {"assignment": "scissor of AsH₂ on Si", "at": "As112", "modes": 1, "harmonic_per_cm": {"r²SCAN+rVV10": 973, "rev-vdW-DF2": 942, "PBEsol": 929}, "harmonic_with_D_per_cm": 693, "normal_intensity_km_per_mol": {"r²SCAN+rVV10": 2.1, "rev-vdW-DF2": 1.5, "PBEsol": 1.6}, "in_plane_intensity_km_per_mol": {"PBEsol": 7.2}}, {"assignment": "bend of SiH on three Si", "at": "Si3", "modes": 2, "harmonic_per_cm": {"r²SCAN+rVV10": 628, "rev-vdW-DF2": 603, "PBEsol": 592}, "range_per_cm": [626, 631], "harmonic_with_D_per_cm": 468, "normal_intensity_km_per_mol": {"r²SCAN+rVV10": 0.0, "rev-vdW-DF2": 0.0, "PBEsol": 0.0}, "in_plane_intensity_km_per_mol": {"PBEsol": 590}}, {"assignment": "rock of AsH₂ on Si", "at": "As112", "modes": 1, "harmonic_per_cm": {"r²SCAN+rVV10": 602, "rev-vdW-DF2": 577, "PBEsol": 568}, "harmonic_with_D_per_cm": 438, "normal_intensity_km_per_mol": {"r²SCAN+rVV10": 0.0, "rev-vdW-DF2": 0.0, "PBEsol": 0.0}, "in_plane_intensity_km_per_mol": {"PBEsol": 38}}, {"assignment": "wag of AsH₂ on Si", "at": "As112", "modes": 1, "harmonic_per_cm": {"r²SCAN+rVV10": 565, "rev-vdW-DF2": 546, "PBEsol": 530}, "harmonic_with_D_per_cm": 414, "normal_intensity_km_per_mol": {"r²SCAN+rVV10": 9.0, "rev-vdW-DF2": 9.5, "PBEsol": 8.0}, "in_plane_intensity_km_per_mol": {"PBEsol": 24}}], "strongest_left_out_for_their_coupling": ["Si–As stretch of AsH₂ on Si"], "agreement": "rev-vdW-DF2's wavenumbers lie a mean 3.8% below r²SCAN+rVV10's, and it agrees on the order of 4 of 4 pairs of bands 20 to 200 cm⁻¹ apart. PBEsol's wavenumbers lie a mean 4.4% below r²SCAN+rVV10's, and it agrees on the order of 4 of 4 pairs of bands 20 to 200 cm⁻¹ apart.", "positions_Å": "Si3 5.55 1.92 16.51; Si110 9.99 1.92 17.82; As112 9.81 1.93 20.20; H113 5.53 1.92 18.00; H114 10.85 3.03 20.31; H115 10.88 0.85 20.32"}, "difference_spectrum": {"about": "r²SCAN+rVV10's harmonic spectrum of the moving groups alone, after the step less before, for a field along the normal, with Gaussian lines 20 cm⁻¹ wide at half height. These are its largest peaks above 1040 cm⁻¹ that come from the bands given, each as the km/mol of one line of the same height. A band that only shifts makes a loss beside a gain, though one of the two can be too low or too weak to be listed. Gases aren't included. Nor are any groups that were held, whose intensities can change by as much or more, as an adsorbate screens or turns them.", "peaks": [{"per_cm": 2153, "gain": 7.6, "mostly": "Si–H stretch of SiH on three Si"}]}, "notes": ["No bands were calculated before the step, where the reacting site has only bare atoms."], "run_times": ["r²SCAN+rVV10 relaxation in VASP, after a rough warm-up in PBEsol (115 atoms): 1,526 s on 32 vCPUs (AMD EPYC).", "r²SCAN+rVV10 force constants and dipole derivatives by finite differences in VASP, after a rough warm-up in PBEsol, 2 runs (115 atoms): 6,157 to 7,782 s each on 32 vCPUs (AMD EPYC, Intel Xeon).", "r²SCAN+rVV10 forces in two fields along the normal in VASP, after a rough warm-up in PBEsol (115 atoms): 1,547 s on 32 vCPUs (Intel Xeon).", "rev-vdW-DF2 relaxation in VASP, after a rough warm-up in PBEsol (115 atoms): 1,852 s on 16 vCPUs (AMD EPYC).", "rev-vdW-DF2 force constants and dipole derivatives by finite differences in VASP, after a rough warm-up in PBEsol (115 atoms): 15,240 s on 16 vCPUs (AMD EPYC).", "rev-vdW-DF2 forces in two fields along the normal in VASP, after a rough warm-up in PBEsol (115 atoms): 1,759 s on 16 vCPUs (AMD EPYC).", "PBEsol relaxation in VASP, after a rough warm-up in PBEsol (115 atoms): 994 s on 16 vCPUs (AMD EPYC).", "PBEsol force constants and dipole derivatives by finite differences in VASP, after a rough warm-up in PBEsol (115 atoms): 5,772 s on 16 vCPUs (Intel Xeon).", "PBEsol Born charges by perturbation theory in VASP, after a rough warm-up in PBEsol (115 atoms): 6,675 s on 16 vCPUs (AMD EPYC).", "PBEsol forces in two fields along the normal in VASP, after a rough warm-up in PBEsol (115 atoms): 1,333 s on 16 vCPUs (AMD EPYC)."]}